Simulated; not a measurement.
{"formula": "TlCaMnCl6", "space_group": "P-3", "property": "band gap", "method": {"name": "HSE06, without phonons or spin–orbit coupling, but for the values that name the coupling", "program": "dft", "known_error": "In our tests on 44 magnetic insulators of 3d metals, HSE06 missed the measured gap, mostly an edge of absorption, by 0.7 eV on average, and was usually too wide."}, "notes": ["HSE06's band edges were sought on its k-mesh, at points where the ground state's bands lie at or near their edges, and where its own levels pointed to a narrower gap. So a place that symmetry doesn't fix is usually taken from those bands, and is only rough.", "That is with the moments along c, and is only an estimate, since a magnet's band edges may be other states in the two methods.", "Coordinates of k are in the reciprocal axes of the conventional cell.", "The remaining notes are on the crystal's structure and ground state.", "r²SCAN+U+rVV10 can choose the wrong magnetic order, or give one to a crystal that really has none."], "caution": "The crystal's structure or ground state is in some doubt; see the notes after the results.", "values": {"band_gap_eV": 1.59, "gap_type": "indirect", "valence_top_at": "near k = (0, 0.34, 0.25)", "conduction_bottom_at": "A", "least_direct_gap_eV": 1.7, "least_direct_gap_at": "near k = (0.05, 0.15, 0.46)", "band_gap_with_spin_orbit_eV": 1.59, "sizes_of_the_largest_moments_within_atomic_spheres_μB": {"Mn": 4.39}}, "structure": {"cell": {"a": 6.766, "c": 12.338}, "sites": [["Tl", "1a", 0, 0, 0], ["Tl", "1b", 0, 0, 0.5], ["Ca", "2d", "1/3", "2/3", 0.2265], ["Mn", "2d", "1/3", "2/3", 0.7489], ["Cl", "6g", 0.0087, 0.3783, 0.6509], ["Cl", "6g", 0.0337, 0.6888, 0.8848]], "relaxed_in": "r²SCAN+U+rVV10 (U = 1.7 eV on Mn)", "starting_structure": "a calculated one from the Alexandria database"}, "ground_state": {"method": "r²SCAN+U+rVV10", "program": "dft", "energy_above_hull_meV_per_atom": 58, "band_gap_eV": 1.05, "band_gap_with_spin_orbit_eV": 1.05, "magnetic_order": "antiferromagnetic"}, "notes_on_the_results": {"notes": ["Spin–orbit coupling doesn't change the gap in r²SCAN+U+rVV10 on this structure, and so is taken not to change HSE06's.", "The remaining notes are on the crystal's structure and ground state.", "The crystal's relaxation began in space group P-31c with 18 atoms in the primitive cell, and didn't keep that symmetry.", "Against the structure on which the magnetic orders were first compared, the lowest one's relaxation strains the crystal by up to 1.9% and shifts atoms by up to 0.29 Å."]}, "run_times": {"this_property": ["HSE06 single point with band energies (18 atoms, 18 k-points, bands at 4 k-points, spin-polarised): 3.1 min on 16 vCPUs (Intel Xeon)."]}}